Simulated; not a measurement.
{"formula": "YAl3(BO3)4", "space_group": "R32", "property": "point defect", "of": {"defect": "Al vacancy"}, "method": {"name": "r²SCAN supercell at one k-point, searched from several starting structures in PBEsol, corrected for its size, and set against HSE06's band edges", "program": "VASP 6.6.1, with our DFT code for the band edges and the permittivity, and pydefect 0.10.1 for the correction", "known_error": "This sort of defect wasn't checked systematically, but donors' levels deeper than 0.1 eV were 0.4 eV from measured ones on average, and anion vacancies' 0.6 eV; formation energies were 0.5 eV off for Schottky and Frenkel pairs, nearly all in halides, and a like calculation of neutral oxygen vacancies was 0.8 eV off."}, "notes": ["Charges from +3 to −3 were calculated, in a supercell of 120 atoms whose images lie 11.0 Å apart. There, at one mean-value k-point, away from Γ, VASP relaxed 52 defect structures with PBEsol, and then, with r²SCAN, the best at each charge that the defect held. A relaxation stops, often at its first step in the second functional, once it is predicted to gain under 4 meV more in the first or 8 meV in the second, and that gain is counted. One that runs out of steps may have up to 50 meV left. The size correction (after Kumagai and Oba) uses a static permittivity of 9.8 to 10.9 by axis.", "Only the nearest neighbours are listed, so longer bonds may be left out.", "The remaining notes are on the crystal's structure and ground state.", "The gap in r²SCAN is typically 20 to 30% too narrow, by our tests."], "caution": "Some of these results are doubtful; see the notes after them.", "values": {"stable_charges": null, "transition_levels": null, "formation_energy_with_fermi_level_at_valence_band_top_eV": null, "formation_energy_with_fermi_level_in_mid_gap_eV": null}, "structure": {"cell": {"a": 9.286, "c": 7.225}, "sites": [["Y", "3a", 0, 0, 0], ["Al", "9d", 0.4442, 0, 0], ["B", "3b", 0, 0, 0.5], ["B", "9e", 0.557, 0, 0.5], ["O", "9e", 0.1488, 0, 0.5], ["O", "9e", 0.4087, 0, 0.5], ["O", "18f", 0.0331, 0.816, 0.1881]], "relaxed_in": "r²SCAN", "starting_structure": "a calculated one from the Materials Project"}, "ground_state": {"method": "r²SCAN", "program": "our DFT code", "energy_above_hull_meV_per_atom": 0, "magnetic_order": "none"}, "notes_on_the_results": {"notes": ["The band edges are HSE06's, by our DFT code, 7.4 eV apart. Aligned by the mean electrostatic potential, HSE06's valence-band top lies 0.94 eV below r²SCAN's, and its conduction-band bottom 0.32 eV above r²SCAN's, whose gap is 6.11 eV with the supercell's settings. Unless it is said below, a deep level stays put while those edges move, so its depth changes by that edge's shift.", "The defect's levels aren't settled, since at a charge of +1, 0 and −1 a run didn't finish or didn't settle.", "The study goes on without counting those runs of the defect, so none of the numbers below is settled. As the Fermi level rises through the gap, the defect's charge goes from +3 to +2, then +1, then −2, then −3. (+3/+2) lies 0.39 eV above the valence-band top and 6.98 eV below the conduction-band bottom. (+2/+1) lies 0.99 eV above the valence-band top and 6.38 eV below the conduction-band bottom. (+1/−2) isn't settled: it comes out 1.73 eV above the valence-band top and 5.64 eV below the conduction-band bottom, but would move towards the trapped hole's level by as much as that one is too deep, divided by its change of charge. The crossing (+1/−3) doesn't depend on that, and lies 2.14 eV above the valence-band top. (−2/−3) lies 3.36 eV above the valence-band top and 4.01 eV below the conduction-band bottom: its hole traps itself on a single O (one with 1 Al and 1 B neighbours). That comes from the closed shell's own orbital, counted from the band edge, which avoids the self-interaction that spreads such a carrier. This level moves with that edge, so HSE06's shift is no part of its depth.", "At a charge of −3, its 6 nearest O (at first 1.86 to 1.93 Å away) move about 0.25 Å outwards. At a charge of +1, one O atom nearby moves 1.6 Å, and then has 2 O at 1.44 to 1.49 Å, while one other O atom moves 1.4 Å towards the site. At a charge of +2, with one unpaired electron and 56% of the atoms' spin on one O, one O atom nearby moves 1.6 Å, and then has 2 O at 1.45 to 1.48 Å, while one other O atom moves 1.2 Å towards the site. At a charge of +3, one O atom nearby moves 1.3 Å towards the site, and then has 1 O at 1.20 Å, while 2 other O atoms move 1.2 Å towards the site. At a charge of −2 the defect has the trapped hole. 79% of its orbital is on one O, with 10% on another O nearby. The first O's bond to B, of 1.31 Å, lengthens by 0.07 Å, and its bond to Al, of 1.77 Å, lengthens by 0.19 Å.", "Formation energy, not settled: 2.69 eV with the Fermi level in mid-gap (3.81 eV at the valence-band top and −8.36 eV at the conduction-band bottom), under the conditions of growth that favour the defect most, with a chemical potential, counted from the element at 0 K, of −6.87 eV for Al, in equilibrium with O₂ gas at 1000 K and 1 bar, solid YB₅O₉ from the Materials Project and solid YB₃O₆ (structure by analogy). Under the conditions that favour it least, it costs 5.09 eV more. Where the energy is below zero, the defect would form until it had moved the Fermi level.", "At a charge of −2 the defect can capture an electron from the conduction-band bottom, which frees 4.01 eV. Its luminescence isn't settled, since its levels aren't, so these numbers are only for information. The atoms then move, by 1.7 amu^½ Å in mass-weighted distance, and give 1.44 eV to phonons, so the emission peaks at 2.57 eV. Of that relaxation, 0.40 eV is the correction for the cell's size, mostly for the ions' polarisation beyond it. The motion and its forces are only those within the cell. By the forces that set off that motion, the phonons' mean energy is 107 meV, and so the Huang–Rhys factor is 13. That makes the band 0.92 eV wide at half its height in the cold, and 0.94 eV at 300 K. The two states' parabolas cross 1.2 eV up, which is the classical barrier to capture without light. Any error in HSE06's gap passes into these energies.", "At a charge of +1, 0 and −1 at least one starting structure didn't settle, or rearranged the whole cell, and is left out. At a charge of −1 or above, the vacancy's holes can bond the anions around it in many ways. So further starting structures brought those anions together, or moved one towards the empty site. The most promising new structures, if any, were also relaxed in r²SCAN, and count where it finds them clearly lower. A still lower one isn't ruled out."]}, "run_times": {"this_property": ["Our DFT code, r²SCAN single point (20 atoms, 4×4×4 k-mesh): 9 s on 4 vCPUs (AMD EPYC).", "Our DFT code, HSE06 single point with band energies (20 atoms, 28 k-points, bands at 4 k-points): 42 s on 16 vCPUs (AMD EPYC).", "Our DFT code, r²SCAN single point with band energies (20 atoms, 100 k-points, bands at 4 k-points): 10 s on 4 vCPUs (AMD EPYC).", "Our DFT code, r²SCAN DFPT Γ-point phonons, permittivity and Born charges with their ground state (20 atoms, 4×4×4 k-mesh, further k-points of its own for the field's response): 20 s on 16 vCPUs (AMD EPYC).", "pydefect, finite-size charge corrections, 56 runs: 2 to 7 s each on 4 vCPUs, summing to 2.6 min.", "Its runs, timed or not, include those on the perfect crystal, and any on an element, but not those behind its hull of competing phases."]}}